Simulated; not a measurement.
{"formula": "SrAg2GaSn", "space_group": "I4mm", "property": "optical response and colour of a metal", "method": {"name": "r²SCAN", "program": "dft", "known_error": "In our tests on 21 metals, its reflectance near 633 nm missed the measured one by 4 percentage points in the median, but by 19 to 28 in copper, TiN and AuAl₂, and in an earlier test by 38 in VN."}, "notes": ["The spectrum is that of independent particles, without local fields or spin–orbit coupling. The free electrons' damping isn't calculated, but taken as 0.1 eV. The transitions between bands are smeared by 0.1 eV, and their lifetimes, which would smooth peaks and dips, are left out.", "A reflectance is a flat surface's at normal incidence, and the colour is that of its mirror reflection in daylight. They and ε are means over polarisations. The film is free-standing and has that mean ε, and the sunlight is AM1.5G. The sphere is far smaller than the wavelength, and a value for a range is a mean over photon energy.", "r²SCAN puts the filled d bands of Ag too high, so any transitions from them begin too low, in a true metal by some tenths of an eV.", "The lowest plasmon is taken as the first energy at which ε₁ rises through zero with an ε₂ under 2, or under 5 if that zero is sharp. The strongest peak of energy loss can lie far higher. Over 8 eV ε₁ often grazes zero, so the plasmon can be many eV wide, and another zero could have counted. Its energy hasn't been tested against measurement."], "structure": {"cell": {"a": 4.664, "c": 10.873}, "sites": [["Sr", "2a", 0, 0, 0], ["Ag", "4b", 0, 0.5, 0.2417], ["Ga", "2a", 0, 0, 0.6274], ["Sn", "2a", 0, 0, 0.3814]], "relaxed_in": "r²SCAN", "starting_structure": "a calculated one from the Open Quantum Materials Database"}, "values": {"unscreened_plasma_energy_of_free_electrons_eV": 5.5, "least_unscreened_plasma_energy_over_polarisations_eV": 4.88, "polarisation_of_plasmon_and_onset": "along c", "lowest_plasmon_eV": 10.75, "interband_onset_eV": null, "reflectance_percent": {"450 nm": 49, "550 nm": 52, "633 nm": 56, "650 nm": 55}, "permittivity_at_633_nm": {"ε1": -2.7, "ε2": 13}, "interband_ε2": {"0.5 eV": 38, "0.75 eV": 24, "1 eV": 12, "1.25 eV": 13, "1.5 eV": 14, "2 eV": 12, "3 eV": 10, "5 eV": 5.7}, "plasmonic_quality_−ε1/ε2_at_633_nm": 0.21, "colour_CIELAB": {"L*": 78, "a*": 4, "b*": 4, "C*": 5}, "sunlight_absorbed_by_an_opaque_piece_percent": 40, "daylight_through_a_10_nm_film_percent": 40, "width_of_hyperbolic_range_eV": 0.0, "absorption_of_a_small_sphere_in_water_um2_per_um3": {"400 to 700 nm": 22, "700 to 1350 nm": 7.5}, "mean_interband_ε2_from_800_to_2500_nm": 18}, "ground_state": {"method": "r²SCAN", "program": "dft", "energy_above_hull_meV_per_atom": 30, "magnetic_order": "none"}, "notes_on_the_results": {"notes": ["The free electrons' plasma energy is 5.50 eV (4.9 across c and 6.6 along c). The plasmon is given for light polarised along c, where the crystal conducts best. That polarisation's ε₁ first rises through zero at 3.59 eV, but with an ε₂ of 5.1 that is too damped to count as a plasmon. The lowest zero that is sharp, or has little loss, is the plasmon at 10.75 eV.", "Up to 8 eV, the mean ε₂ of the transitions between bands has a local peak of 13 at 2.7 eV. For light polarised along c, the ε₂ of the transitions between bands is already over 1 at 0.3 eV, the lowest energy that is looked at, so no onset is given. A clear window, in which it stays under 1 just above the plasmon, is looked for only where the plasmon lies under 5 eV.", "At 633 nm, by axis, ε is 2.4 + 15i across c and −13 + 8.6i along c. Depending on the polarisation, it reflects 46% across c and 76% along c, a contrast of 29 points by the unrounded values.", "The absorption of a small sphere of it in water has no strong, clear peak between 0.5 and 5 eV, but rises to 91 μm² per μm³ by 5 eV. The sphere's plasmon needs ε₁ near −3.5 and a small ε₂.", "From 1.61 eV to 2.72 eV, ε₁ is negative for one polarisation and positive for another, and that is the widest of several such stretches. But to count as hyperbolic it has to be larger in size than ε₂ in both, and no such range is 0.05 eV wide. Within that stretch it comes nearest at 2.48 eV, where ε is 5.5 + 13i across c and −4.6 + 4.7i along c."]}, "run_times": {"this_property": ["r²SCAN single point with independent-particle optics (5 atoms, 512 k-points, 78 bands, k·p interpolation between the k-points): 87 s on 4 vCPUs (AMD EPYC)."]}}